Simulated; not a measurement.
{"formula": "Y2CuAl2", "space_group": "C2/m", "property": "Bader charges", "method": {"name": "r²SCAN, with Bader's analysis of the density", "program": "our DFT code", "known_error": "In our tests on over 100 crystals, our DFT code's and VASP's mean charges of an element differed by 0.01 e in the median, and by about 0.3 e at most, in perchlorates, where our DFT code's match a calculation with all the electrons."}, "notes": ["Sites are numbered by element in the order of the structure's list, and are given only where an element's atoms differ by 0.05 e or more.", "A Bader charge is not an oxidation state: in a salt it's usually smaller, and in an alloy it also counts how the atoms share the space.", "Our own script averages the atoms' charges, and gives any maximum of the density on a bond between two like atoms of a non-metal or metalloid to those atoms.", "Electrons between the atoms, as in an electride, count as an atom's unless the density has a maximum there."], "structure": {"cell": {"a": 10.565, "b": 4.399, "c": 10.593, "beta": 118.19}, "sites": [["Y", "4i", 0.008, 0, 0.3309], ["Y", "4i", 0.1886, 0, 0.1079], ["Cu", "4i", 0.2734, 0, 0.6515], ["Al", "4i", 0.3484, 0, 0.442], ["Al", "4i", 0.4892, 0, 0.1203]], "relaxed_in": "r²SCAN", "starting_structure": "a calculated one from the Alexandria database"}, "values": {"mean_charges_e": {"Y": 1.54, "Cu": -1.86, "Al": -0.61}, "charges_of_unlike_sites_e": {"Al1": 0.02, "Al2": -1.24}, "mean_basin_volumes_Å3": {"Y": 17.6, "Cu": 25.2, "Al": 24.0}}, "ground_state": {"method": "r²SCAN", "program": "our DFT code", "energy_above_hull_meV_per_atom": 32, "magnetic_order": "none"}, "run_times": {"this_property": ["Our DFT code, r²SCAN single point with Bader charges (10 atoms, 480 k-points): 12 s on 16 vCPUs (AMD EPYC)."]}}